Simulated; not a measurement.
{"material": "amorphous SiO₂/largely crystalline HfO₂ with an oxide layer of 50% Be and 50% Ce", "family": "dipole layers between amorphous silica and largely crystalline hafnia", "design": {"dopant": "Be", "codopant": "Ce", "share": 50}, "added_cations_1e14_per_cm2": {"Be": 3.63, "Ce": 3.63}, "method": "Learned potentials made this structure. NEP89 quenched the two films, and PET-MAD relaxed them, and then, with every mass set to 25 u, melted the middle of the stack at 5000 K, held it at 3200 K for 4.5 ps, cooled it to 1400 K in 9 ps and then to 100 K, and relaxed it. r²SCAN at 500 eV (PAW, Γ point, dipole correction) then relaxed it for up to 12 steps, towards 0.12 eV/Å. Atoms tagged 0 stayed where the potentials put them, and those tagged 2 moved as one body. The undoped stacks' and crystalline oxides' values were calculated beforehand in the DFT code, with the same PAW files. A threshold shift is the vacuum step of a blank, which is the same stack with a layer of HfO₂, less this stack's.", "check_against_measurements": "This method missed its check: for six elements, differences between mean shifts were 0.32 V off, where 0.25 was allowed and predicting no change gives 0.44. That supports a large change's direction, and not its size. The other quantities are unchecked. No measured shift was compared for Be. No measured shift was compared for Ce.", "limits": "There is no silicon channel, gate metal or fixed charge, and the layer was put at the interface by hand. The potentials have no explicit long-range electrostatics. PET-MAD's energies favour large dipoles more than r²SCAN's do, so it probably exaggerates differences between layers. The slab's free faces can set its gap. The melt's height is fixed by an assumed volume for each oxide, which the added thickness mostly repeats.", "note": "This is one small glass. Its step scatters from glass to glass by 0.6 to 1.2 V, depending on the layer, so only the mean of many is a prediction. A state's shares are as the DFT code divides it among the atoms, and another division would give other shares.", "zero_of_the_shifts": "The blank only adds HfO₂ to HfO₂, which should shift nothing, yet its vacuum step lies 0.26 ± 0.05 V from that of the stack with no layer, for an unknown cause. So the zero of these shifts is unsure by about that much, and those from the blank were mostly more negative than the measured ones.", "threshold_shift_of_all_cells_V": {"mean": -0.338, "standard_error": 0.061, "cells": 125, "mean_from_the_stack_with_no_layer": -0.088}, "r2SCAN": {"vacuum_step_hafnia_less_silica_eV": -1.349, "slab_gap_eV": 1.727, "highest_filled_state_shares": {"O": 0.92, "Si": 0.01, "Hf": 0.01, "Be": 0.01, "Ce": 0.04}, "lowest_empty_state_shares": {"O": 0.04, "Si": 0.0, "Hf": 0.0, "Be": 0.0, "Ce": 0.96}, "threshold_shift_V": -0.341, "largest_force_left_eV_per_angstrom": 0.077, "dopants": {"Be": {"effective_coordination_number": 3.12, "oxygen_bond_angstrom": 1.577, "share_of_its_oxygens_on_Si": 0.17, "share_of_its_oxygens_on_Hf": 0.67}, "Ce": {"effective_coordination_number": 4.53, "oxygen_bond_angstrom": 2.226, "share_of_its_oxygens_on_Si": 0.28, "share_of_its_oxygens_on_Hf": 0.56}}, "Si_O_Si_bridges": 46, "oxygens_on_one_Si": 5, "O_O_bonds": 0}, "structure_from_the_learned_potentials": {"cell_angstrom": [10.5, 10.5, 28.0], "elements": "O O O O O O O O O Si O O Si Si O Si Si Si O O O O O O O Si O O O O O Si O O O O O O O O O O Si Si Si O Si O O O Si O O O Si Si O O Si Si Si O Si O Si Si O O Si O Si Si O Hf O O O O O O O Hf Hf O O O Hf Hf O Hf O O O Hf Hf O Hf O O O Hf O O O O O O Hf O O O O Hf O O Hf O Hf Hf O O O O Hf O Hf O O O O O Hf O Hf Hf O Hf Hf O Hf O Hf O O Be Be O O Be Ce O O O O O O O O O Ce O Ce Ce Be", "tags": "10010001001010111010110111011000110111100011001000000010111011111011000022212112122111212112221111111212121121222111112212211211122222122122212211111111111111111111", "positions_angstrom": [[3.734, 2.858, 12.275], [7.977, 2.748, 6.663], [0.426, 9.484, 7.245], [2.466, 9.966, 12.686], [2.584, 2.646, 5.535], [4.185, 0.449, 5.996], [9.515, 9.741, 5.058], [1.547, 5.777, 9.613], [2.039, 4.202, 7.562], [7.746, 1.691, 7.858], [7.157, 3.391, 17.087], [6.371, 1.012, 7.402], [2.501, 1.06, 9.306], [0.568, 9.525, 5.619], [6.781, 5.168, 14.937], [5.311, 5.089, 9.447], [1.614, 6.214, 11.195], [9.56, 9.828, 8.033], [6.255, 10.093, 10.174], [1.297, 8.131, 5.121], [8.513, 6.09, 9.971], [4.056, 0.614, 9.468], [8.597, 4.931, 5.421], [1.581, 7.92, 11.111], [7.488, 1.971, 9.453], [5.202, 3.148, 11.717], [0.085, 3.268, 6.033], [8.104, 5.788, 12.656], [5.646, 6.331, 10.447], [8.351, 9.051, 7.277], [9.152, 0.88, 7.863], [5.559, 10.349, 6.654], [5.05, 7.968, 12.507], [10.46, 6.205, 11.787], [2.138, 6.81, 7.297], [2.227, 2.454, 10.102], [9.52, 9.373, 9.566], [8.215, 0.288, 11.466], [1.818, 6.669, 13.954], [9.245, 4.48, 8.005], [2.243, 1.184, 7.688], [7.773, 6.522, 7.372], [8.908, 6.552, 11.472], [1.527, 9.481, 11.438], [9.147, 3.828, 6.497], [1.614, 5.299, 5.239], [7.269, 4.662, 13.507], [8.038, 7.598, 5.036], [1.598, 0.23, 5.286], [6.657, 4.666, 8.632], [1.607, 3.85, 6.043], [4.051, 5.562, 8.555], [10.165, 6.702, 6.401], [6.602, 9.758, 5.515], [6.996, 0.97, 10.629], [1.216, 6.734, 5.962], [0.019, 9.802, 11.977], [3.283, 6.242, 11.511], [4.866, 9.712, 9.412], [2.69, 1.112, 6.118], [4.498, 7.254, 11.18], [6.008, 4.19, 12.623], [9.204, 9.534, 11.139], [1.688, 10.374, 10.059], [2.208, 2.979, 11.666], [8.066, 5.465, 8.553], [4.967, 3.727, 10.236], [8.483, 8.149, 11.661], [8.619, 6.443, 6.0], [5.19, 9.317, 7.886], [2.451, 5.576, 8.31], [8.099, 9.102, 5.666], [5.601, 3.953, 21.147], [4.132, 7.453, 22.534], [2.836, 2.206, 22.909], [4.136, 5.639, 18.419], [5.278, 9.203, 22.96], [9.872, 7.733, 17.849], [0.019, 2.633, 15.24], [8.131, 3.954, 20.957], [8.36, 3.473, 13.753], [6.718, 5.703, 21.438], [1.467, 2.206, 21.434], [1.669, 2.226, 19.422], [9.501, 2.348, 18.614], [4.814, 9.909, 14.557], [1.468, 9.205, 21.432], [0.449, 5.871, 17.458], [0.029, 2.203, 22.961], [2.994, 0.592, 18.836], [7.224, 9.221, 19.266], [2.837, 9.208, 22.907], [2.835, 5.709, 22.908], [4.131, 0.453, 22.537], [8.07, 3.883, 18.818], [4.212, 2.276, 19.116], [2.989, 3.984, 18.755], [1.691, 9.354, 19.103], [1.217, 3.813, 17.551], [5.689, 1.857, 15.374], [5.641, 9.323, 17.711], [2.881, 7.455, 20.95], [9.465, 10.383, 17.493], [5.276, 5.702, 22.96], [4.091, 6.247, 14.885], [8.086, 5.706, 22.913], [6.912, 2.193, 19.339], [5.446, 2.218, 17.4], [0.351, 3.956, 21.148], [4.365, 8.018, 16.807], [0.352, 7.455, 21.147], [0.03, 9.205, 22.96], [9.382, 7.454, 22.54], [6.07, 1.756, 11.688], [6.802, 7.526, 17.415], [5.766, 6.578, 15.865], [3.003, 1.272, 14.671], [1.98, 2.535, 15.857], [4.13, 3.952, 22.538], [8.132, 0.455, 20.955], [9.342, 5.421, 18.552], [8.088, 2.206, 22.915], [8.133, 7.454, 20.955], [0.612, 9.331, 17.335], [1.711, 5.771, 19.268], [6.719, 2.205, 21.44], [1.836, 7.371, 17.167], [3.686, 3.235, 16.893], [4.31, 9.154, 19.155], [2.881, 0.455, 20.951], [5.603, 0.455, 21.148], [9.384, 0.453, 22.538], [0.353, 0.455, 21.144], [1.467, 5.706, 21.434], [3.2, 7.363, 18.674], [5.278, 2.204, 22.964], [6.719, 9.204, 21.437], [8.25, 0.611, 18.832], [5.605, 7.454, 21.146], [9.381, 3.954, 22.541], [8.087, 9.207, 22.912], [8.149, 7.23, 18.824], [2.879, 3.955, 20.953], [0.029, 5.705, 22.962], [2.266, 0.896, 13.327], [4.508, 0.871, 15.01], [1.393, 1.996, 12.641], [1.585, 4.479, 11.843], [2.821, 5.563, 14.415], [0.103, 4.469, 13.927], [1.322, 9.387, 15.499], [6.861, 0.539, 17.36], [6.985, 5.614, 19.35], [4.307, 0.418, 17.249], [10.218, 5.522, 15.642], [6.722, 7.895, 14.799], [1.484, 1.043, 17.365], [7.93, 0.231, 14.389], [4.15, 8.469, 10.123], [6.486, 9.329, 13.41], [2.154, 4.206, 14.705], [8.08, 1.899, 15.401], [2.887, 8.326, 14.677], [0.581, 2.351, 18.278]]}, "structure_after_r2SCAN": {"cell_angstrom": [10.5, 10.5, 28.0], "elements": "O O O O O O O O O Si O O Si Si O Si Si Si O O O O O O O Si O O O O O Si O O O O O O O O O O Si Si Si O Si O O O Si O O O Si Si O O Si Si Si O Si O Si Si O O Si O Si Si O Hf O O O O O O O Hf Hf O O O Hf Hf O Hf O O O Hf Hf O Hf O O O Hf O O O O O O Hf O O O O Hf O O Hf O Hf Hf O O O O Hf O Hf O O O O O Hf O Hf Hf O Hf Hf O Hf O Hf O O Be Be O O Be Ce O O O O O O O O O Ce O Ce Ce Be", "tags": "10010001001010111010110111011000110111100011001000000010111011111011000022212112122111212112221111111212121121222111112212211211122222122122212211111111111111111111", "positions_angstrom": [[3.781, 2.879, 12.251], [7.977, 2.748, 6.663], [0.426, 9.484, 7.245], [2.588, 9.956, 12.544], [2.584, 2.646, 5.535], [4.185, 0.449, 5.996], [9.515, 9.741, 5.058], [1.527, 5.766, 9.602], [2.039, 4.202, 7.562], [7.746, 1.691, 7.858], [7.563, 3.276, 16.877], [6.371, 1.012, 7.402], [2.527, 1.044, 9.286], [0.568, 9.525, 5.619], [6.789, 5.139, 14.956], [5.318, 5.097, 9.44], [1.643, 6.194, 11.188], [9.56, 9.828, 8.033], [6.298, 10.08, 10.156], [1.297, 8.131, 5.121], [8.513, 6.079, 9.98], [4.08, 0.608, 9.475], [8.597, 4.931, 5.421], [1.594, 7.894, 11.095], [7.499, 1.972, 9.454], [5.257, 3.15, 11.705], [0.085, 3.268, 6.033], [8.095, 5.849, 12.685], [5.692, 6.343, 10.425], [8.351, 9.051, 7.277], [9.152, 0.88, 7.863], [5.559, 10.349, 6.654], [4.977, 7.869, 12.552], [10.469, 6.158, 11.775], [2.138, 6.81, 7.297], [2.258, 2.435, 10.081], [9.547, 9.353, 9.559], [8.264, 0.29, 11.442], [1.959, 6.62, 13.677], [9.245, 4.48, 8.005], [2.243, 1.184, 7.688], [7.773, 6.522, 7.372], [8.927, 6.535, 11.469], [1.572, 9.463, 11.369], [9.147, 3.828, 6.497], [1.614, 5.299, 5.239], [7.319, 4.657, 13.533], [8.038, 7.598, 5.036], [1.598, 0.23, 5.286], [6.657, 4.666, 8.632], [1.607, 3.85, 6.043], [4.051, 5.562, 8.555], [10.165, 6.702, 6.401], [6.602, 9.758, 5.515], [7.023, 0.958, 10.623], [1.216, 6.734, 5.962], [0.084, 9.814, 11.953], [3.321, 6.18, 11.382], [4.896, 9.713, 9.415], [2.69, 1.112, 6.118], [4.519, 7.228, 11.153], [6.088, 4.171, 12.613], [9.259, 9.546, 11.125], [1.695, 10.34, 9.986], [2.262, 2.958, 11.635], [8.066, 5.465, 8.553], [4.999, 3.735, 10.234], [8.557, 8.148, 11.655], [8.619, 6.443, 6.0], [5.19, 9.317, 7.886], [2.451, 5.576, 8.31], [8.099, 9.102, 5.666], [6.023, 3.925, 20.947], [4.554, 7.425, 22.334], [3.258, 2.178, 22.709], [4.525, 5.675, 17.921], [5.7, 9.175, 22.76], [10.17, 7.734, 17.664], [0.183, 2.566, 15.139], [8.553, 3.926, 20.757], [8.479, 3.519, 13.729], [7.14, 5.675, 21.238], [1.889, 2.178, 21.234], [2.082, 2.228, 19.214], [9.887, 2.306, 18.462], [4.988, 9.912, 14.329], [1.89, 9.177, 21.232], [0.769, 5.873, 17.317], [0.451, 2.175, 22.761], [3.375, 0.573, 18.64], [7.622, 9.204, 19.061], [3.259, 9.18, 22.707], [3.257, 5.681, 22.708], [4.553, 0.425, 22.337], [8.452, 3.837, 18.619], [4.6, 2.29, 18.874], [3.35, 3.958, 18.511], [2.095, 9.3, 18.879], [1.529, 3.792, 17.384], [5.955, 1.814, 15.142], [5.998, 9.283, 17.521], [3.303, 7.427, 20.75], [9.788, 10.396, 17.231], [5.698, 5.674, 22.76], [4.118, 6.182, 14.89], [8.508, 5.678, 22.713], [7.313, 2.159, 19.152], [5.782, 2.17, 17.13], [0.773, 3.927, 20.948], [4.557, 8.072, 16.697], [0.774, 7.427, 20.947], [0.452, 9.177, 22.76], [9.804, 7.426, 22.34], [6.098, 1.748, 11.671], [7.012, 7.44, 17.337], [5.679, 6.334, 16.088], [3.23, 1.265, 14.499], [2.202, 2.514, 15.676], [4.552, 3.924, 22.338], [8.554, 0.426, 20.755], [9.719, 5.411, 18.458], [8.51, 2.178, 22.714], [8.555, 7.425, 20.755], [0.936, 9.324, 17.111], [2.175, 5.744, 19.054], [7.141, 2.177, 21.24], [2.102, 7.382, 16.996], [3.966, 3.189, 16.658], [4.713, 9.15, 19.005], [3.303, 0.427, 20.751], [6.025, 0.427, 20.948], [9.806, 0.425, 22.338], [0.775, 0.426, 20.944], [1.888, 5.678, 21.234], [3.508, 7.428, 18.46], [5.7, 2.176, 22.764], [7.141, 9.176, 21.237], [8.604, 0.583, 18.632], [6.027, 7.426, 20.946], [9.803, 3.926, 22.341], [8.509, 9.179, 22.712], [8.469, 7.196, 18.637], [3.301, 3.927, 20.753], [0.45, 5.677, 22.762], [2.413, 0.86, 13.22], [4.753, 0.881, 14.741], [1.472, 1.954, 12.611], [1.61, 4.447, 11.8], [2.907, 5.546, 14.257], [0.214, 4.495, 13.818], [1.614, 9.353, 15.28], [7.199, 0.507, 17.16], [7.338, 5.539, 19.144], [4.654, 0.381, 17.073], [10.427, 5.533, 15.556], [6.561, 7.81, 14.916], [1.809, 1.001, 17.199], [8.164, 0.026, 14.287], [4.183, 8.478, 10.144], [6.703, 9.073, 13.424], [2.277, 4.179, 14.548], [8.462, 1.74, 15.229], [3.19, 8.288, 14.398], [0.941, 2.32, 18.12]]}, "run_times": ["melt and quench of 2 cells with the learned potential PET-MAD, 64 runs (164 atoms): 2,115 to 5,025 s each on 4 vCPUs (AMD EPYC, Intel Xeon).", "r²SCAN relaxation, 128 runs (164 atoms): 393 to 2,494 s each on 16 vCPUs (AMD EPYC, Intel Xeon).", "HSE06 single point, 4 runs (164 atoms): 397 to 763 s each on 16 vCPUs (AMD EPYC)."]}